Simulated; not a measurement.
{"material": "amorphous Si₁O₁.₇₁N₀.₁₉ on monolayer WSe₂", "family": "amorphous insulators on monolayer channels", "design": {"channel": "WSe2", "host": "Si", "guest": null, "share": 0.3, "nitrogen": 0.1}, "what": "one periodic stack of amorphous Si₁O₁.₇₁N₀.₁₉ and monolayer WSe₂, with two interfaces", "formula": "W12H8N10O85Se24Si48", "method": "A stack is periodic, with one perfect trigonal prismatic sheet of 12 formula units between the two faces of a film of the insulator. The film was melted and quenched alone by the learned potential PET-MAD, with every mass set to 25 u, and four hydrogens on each face, which extra anions balance (two H₂O in an oxide). Restraints kept it within 21 Å, the anions apart, and each hydrogen on an anion near its face. That potential, with D3's dispersion, laid the sheet on the film and set the stack's height. Then r²SCAN+rVV10 relaxed its atoms for up to about eight steps at Γ, and r²SCAN at one other k-point lined up the sheet and the film's middle by the potentials at their atoms. The insulator's edges are medians over 6 cells of the glass alone, which PET-MAD quenched and r²SCAN relaxed. They are from PBE0 with 1/ε∞ of exact exchange, in one snapshot of PET-MAD's zero-point and 300 K vibrations. The sheet is cut from the 2H crystal, as r²SCAN+rVV10 relaxes that. Its edges are the free sheet's in HSE06, each moved as spin–orbit coupling moves r²SCAN's. The code is our DFT code, but for the crystal, the spin–orbit shifts and the glass's ε∞, which are VASP's.", "check_against_measurements": {"summary": "This method failed its check, against 20 barriers for holes by photoemission on MoS₂ and WS₂ of one or more layers. A change of insulator was 1.31 eV off (root mean square), where 0.5 was allowed and predicting no change gives 1.28. The values were 1.0 eV off, and the worst, one each of TiO₂ and ZnO, 2.5 eV. Three changes of channel on silica were 0.95 eV off, against 0.57. Six conduction edges by internal photoemission were from 0.4 eV too low to 1.4 eV too high. These figures are from before hydrogen was tethered to the anions in the melt. The channel's gap, which the barrier for electrons subtracts, is unchecked, as are the density, the permittivity and the bonds.", "properties": {}}, "caveats": ["The barriers rest on the dipoles of the film's faces, which the potential and the assumed amount of hydrogen set, and the standard errors leave that out. The potential feels no long-range field, and nothing keeps a film unpolarised. So a stack's barriers are for the film's middle, between faces whose own can differ by 2 eV. An insulator that is grown on a sheet may meet it quite differently, and its screening of the sheet's gap isn't included.", "A stack has a gap if r²SCAN gives it over 0.3 eV at its one k-point. The others are averaged in, and the mean is unsound if they are the majority.", "By our own rule, a cell is partly crystallised if its cations' strongest Bragg peak is over half a perfect crystal's. Glassy ones have 0.15 to 0.4 of it, and some lie between.", "The hybrid's gaps of these glasses can miss those of real films by about 2 eV either way. Silica's is 9.9 eV against a measured 8.9 (Afanas'ev and Stesmans, 2000).", "The quick quench leaves defects in some films, such as molecules of water, or silicon with under four anions."], "against_photoemission": "This very pair wasn't compared. In the check's SiO₂ on multilayer WSe₂, the insulator's conduction edge over the channel's valence edge is 0.41 eV below one group's measured value. Nitrogen moves the valence edge, and this design may miss by another amount.", "this_stack": {"electron_barrier_ev": 0.757, "hole_barrier_ev": 6.026, "r2scan_gap_at_one_k_point_ev": 2.187}, "mean_of_all_stacks": {"electron_barrier_ev": 2.07, "hole_barrier_ev": 4.713, "percent_with_a_gap": 100.0}, "partly_crystallised": false, "strongest_bragg_peak_of_the_cations": 0.221, "closest_pair_across_without_hydrogen": {"atoms": "Se–O", "angstrom": 2.93}, "hydrogens_on_no_anion": 0, "oxygens_with_two_or_more_hydrogens": 0, "silicons_with_under_four_anions": 0, "quench_ps": 13.8, "structure_from_learned_potential": {"lattice_angstrom": [[11.424, 0.0, 0.0], [-5.712, 9.894, 0.0], [0.0, 0.0, 27.733]], "sites_fractional": [["W", 0.1748, 0.6669, 0.0478], ["Se", 0.8422, 0.3321, 0.9875], ["Se", 0.8407, 0.3322, 0.1075], ["W", 0.3413, 0.9988, 0.047], ["Se", 0.0089, 0.6651, 0.9869], ["Se", 0.008, 0.6667, 0.1075], ["W", 0.1741, 0.165, 0.0472], ["Se", 0.8421, 0.8326, 0.9865], ["Se", 0.8439, 0.8323, 0.1064], ["W", 0.3421, 0.4998, 0.0479], ["Se", 0.0078, 0.1657, 0.9873], ["Se", 0.0079, 0.1646, 0.1074], ["W", 0.5084, 0.8327, 0.0478], ["Se", 0.1728, 0.499, 0.9888], ["Se", 0.1749, 0.4995, 0.1077], ["W", 0.5088, 0.3324, 0.0472], ["Se", 0.1752, 0.9994, 0.9867], ["Se", 0.1745, 0.9984, 0.1069], ["W", 0.6766, 0.6661, 0.0472], ["Se", 0.3416, 0.3322, 0.9879], ["Se", 0.3415, 0.3319, 0.1072], ["W", 0.8422, 0.9986, 0.0471], ["Se", 0.5101, 0.6676, 0.9881], ["Se", 0.5096, 0.6662, 0.1075], ["W", 0.6752, 0.1659, 0.0471], ["Se", 0.3419, 0.8319, 0.9874], ["Se", 0.3416, 0.8334, 0.1076], ["W", 0.8423, 0.4993, 0.0473], ["Se", 0.509, 0.1656, 0.9869], ["Se", 0.5081, 0.1655, 0.107], ["W", 0.009, 0.8321, 0.0465], ["Se", 0.6758, 0.4991, 0.9872], ["Se", 0.6753, 0.4991, 0.1072], ["W", 0.0072, 0.3316, 0.048], ["Se", 0.675, 0.9978, 0.9877], ["Se", 0.6756, 0.0001, 0.1069], ["Si", 0.8989, 0.9552, 0.8283], ["N", 0.7493, 0.876, 0.2072], ["N", 0.2664, 0.7008, 0.5695], ["O", 0.1129, 0.3163, 0.394], ["O", 0.6165, 0.7305, 0.3679], ["Si", 0.0503, 0.1552, 0.6446], ["O", 0.7143, 0.3209, 0.539], ["O", 0.6796, 0.4506, 0.469], ["Si", 0.8333, 0.5383, 0.798], ["O", 0.2573, 0.0497, 0.8198], ["Si", 0.7842, 0.6652, 0.5693], ["Si", 0.7226, 0.1349, 0.4291], ["O", 0.4743, 0.2904, 0.8277], ["O", 0.2066, 0.6551, 0.8672], ["Si", 0.4475, 0.3544, 0.3491], ["O", 0.7209, 0.5582, 0.3766], ["N", 0.2404, 0.2666, 0.8596], ["O", 0.4081, 0.2643, 0.5845], ["O", 0.1749, 0.4905, 0.5272], ["O", 0.3503, 0.0146, 0.2832], ["O", 0.6316, 0.3507, 0.659], ["N", 0.2111, 0.1782, 0.4444], ["N", 0.4617, 0.5158, 0.8171], ["O", 0.7854, 0.541, 0.5951], ["Si", 0.5043, 0.6487, 0.4061], ["O", 0.2802, 0.2667, 0.3475], ["Si", 0.8237, 0.8771, 0.6458], ["O", 0.018, 0.1109, 0.807], ["O", 0.6492, 0.5942, 0.5361], ["O", 0.4674, 0.3381, 0.4081], ["O", 0.0288, 0.0611, 0.3691], ["O", 0.1759, 0.4149, 0.8237], ["O", 0.4379, 0.0691, 0.3743], ["O", 0.4704, 0.7437, 0.4386], ["Si", 0.2534, 0.3018, 0.7175], ["O", 0.6264, 0.1128, 0.6333], ["O", 0.353, 0.4812, 0.594], ["O", 0.0583, 0.9023, 0.7532], ["Si", 0.1227, 0.6506, 0.8201], ["O", 0.9711, 0.5193, 0.5513], ["O", 0.608, 0.1158, 0.3011], ["Si", 0.725, 0.574, 0.4328], ["Si", 0.1098, 0.0605, 0.488], ["N", 0.4599, 0.2059, 0.4941], ["O", 0.8535, 0.7925, 0.3533], ["Si", 0.7763, 0.8707, 0.2666], ["Si", 0.8197, 0.0358, 0.5119], ["N", 0.7968, 0.9703, 0.8662], ["Si", 0.3892, 0.8705, 0.5648], ["O", 0.1175, 0.9194, 0.3273], ["O", 0.5134, 0.8835, 0.5967], ["O", 0.2952, 0.2504, 0.7644], ["Si", 0.8203, 0.2702, 0.7664], ["O", 0.7218, 0.9584, 0.2966], ["O", 0.7225, 0.9387, 0.6499], ["O", 0.6907, 0.2508, 0.4434], ["Si", 0.6535, 0.0202, 0.329], ["Si", 0.6348, 0.3011, 0.4884], ["Si", 0.3649, 0.137, 0.5473], ["Si", 0.9808, 0.9277, 0.3342], ["O", 0.1726, 0.2368, 0.6073], ["O", 0.4998, 0.1734, 0.7109], ["Si", 0.1577, 0.2011, 0.3871], ["O", 0.5679, 0.992, 0.4371], ["O", 0.1995, 0.7535, 0.2999], ["O", 0.4976, 0.2689, 0.3169], ["Si", 0.7997, 0.1152, 0.8594], ["O", 0.5665, 0.4257, 0.7448], ["O", 0.112, 0.1771, 0.6981], ["Si", 0.826, 0.4323, 0.5767], ["Si", 0.1621, 0.69, 0.4295], ["Si", 0.1091, 0.4561, 0.7411], ["O", 0.9383, 0.9517, 0.2797], ["O", 0.9703, 0.9987, 0.6294], ["Si", 0.3825, 0.2765, 0.4577], ["Si", 0.3337, 0.3338, 0.6145], ["Si", 0.317, 0.4399, 0.8499], ["O", 0.7033, 0.5258, 0.8265], ["O", 0.4499, 0.6405, 0.5231], ["O", 0.9263, 0.7506, 0.5402], ["O", 0.8677, 0.6499, 0.756], ["O", 0.0645, 0.6638, 0.3836], ["Si", 0.1232, 0.6035, 0.5324], ["Si", 0.083, 0.2496, 0.8387], ["O", 0.7677, 0.0576, 0.564], ["O", 0.7512, 0.114, 0.3741], ["O", 0.1498, 0.5941, 0.7694], ["O", 0.1841, 0.5607, 0.4325], ["Si", 0.1961, 0.8897, 0.2849], ["O", 0.1693, 0.8058, 0.8113], ["O", 0.1247, 0.8673, 0.2327], ["Si", 0.6639, 0.0037, 0.6117], ["O", 0.0007, 0.8954, 0.8451], ["O", 0.701, 0.1431, 0.8952], ["Si", 0.1193, 0.9128, 0.8077], ["Si", 0.3147, 0.5735, 0.5587], ["O", 0.9492, 0.5361, 0.304], ["O", 0.5301, 0.5055, 0.3283], ["O", 0.5113, 0.8965, 0.352], ["Si", 0.5128, 0.3253, 0.6985], ["Si", 0.9923, 0.7606, 0.4877], ["O", 0.8663, 0.6905, 0.4512], ["O", 0.362, 0.5203, 0.3925], ["Si", 0.0939, 0.621, 0.3303], ["N", 0.3783, 0.3371, 0.6742], ["O", 0.9496, 0.2147, 0.6431], ["Si", 0.5434, 0.8637, 0.4765], ["O", 0.6894, 0.8899, 0.4934], ["O", 0.7639, 0.7654, 0.6035], ["Si", 0.6896, 0.6566, 0.3378], ["Si", 0.2026, 0.4779, 0.3884], ["O", 0.3016, 0.8306, 0.4171], ["O", 0.7858, 0.3879, 0.7789], ["O", 0.4041, 0.4043, 0.4928], ["Si", 0.5205, 0.5557, 0.5044], ["O", 0.3408, 0.5279, 0.899], ["O", 0.2097, 0.0897, 0.5332], ["O", 0.8499, 0.3593, 0.6209], ["Si", 0.6351, 0.2127, 0.6771], ["O", 0.9827, 0.3262, 0.767], ["Si", 0.3111, 0.2067, 0.8193], ["O", 0.4449, 0.8856, 0.5099], ["O", 0.3655, 0.0017, 0.569], ["O", 0.5917, 0.6089, 0.4479], ["Si", 0.44, 0.9381, 0.3935], ["O", 0.8404, 0.8057, 0.6925], ["O", 0.8207, 0.8551, 0.7818], ["O", 0.1683, 0.5318, 0.3395], ["O", 0.0729, 0.9134, 0.4679], ["O", 0.9599, 0.2427, 0.8701], ["O", 0.0416, 0.4541, 0.688], ["O", 0.7572, 0.1497, 0.8049], ["O", 0.9614, 0.5759, 0.8321], ["N", 0.779, 0.2416, 0.7062], ["O", 0.8233, 0.1367, 0.4695], ["O", 0.2333, 0.4304, 0.7277], ["N", 0.1016, 0.6956, 0.4853], ["Si", 0.4721, 0.1189, 0.317], ["O", 0.9675, 0.0491, 0.5081], ["O", 0.7028, 0.7116, 0.2816], ["Si", 0.8959, 0.8025, 0.7458], ["Si", 0.9116, 0.3211, 0.6662], ["Si", 0.5539, 0.44, 0.8031], ["H", 0.9482, 0.5285, 0.2694], ["H", 0.6694, 0.7944, 0.1923], ["H", 0.7598, 0.9616, 0.1925], ["H", 0.0653, 0.9043, 0.2297], ["H", 0.6535, 0.181, 0.8788], ["H", 0.5111, 0.6181, 0.8156], ["H", 0.2146, 0.5805, 0.8792], ["H", 0.3188, 0.4736, 0.9278]]}, "structure_after_r2scan": {"lattice_angstrom": [[11.424, 0.0, 0.0], [-5.712, 9.894, 0.0], [0.0, 0.0, 27.733]], "sites_fractional": [["W", 0.1933, 0.6654, 0.0475], ["Se", 0.8609, 0.3321, 0.9868], ["Se", 0.8594, 0.3318, 0.1076], ["W", 0.3607, 0.9984, 0.0469], ["Se", 0.0275, 0.6645, 0.9864], ["Se", 0.0267, 0.6656, 0.1074], ["W", 0.1938, 0.1654, 0.0469], ["Se", 0.8609, 0.832, 0.9859], ["Se", 0.8625, 0.8315, 0.1066], ["W", 0.3593, 0.4978, 0.0473], ["Se", 0.0268, 0.1653, 0.9867], ["Se", 0.0269, 0.1639, 0.1074], ["W", 0.5265, 0.8323, 0.0473], ["Se", 0.1907, 0.4971, 0.9881], ["Se", 0.193, 0.4982, 0.1078], ["W", 0.5266, 0.3317, 0.047], ["Se", 0.1944, 0.999, 0.9864], ["Se", 0.1937, 0.9983, 0.1068], ["W", 0.6955, 0.6655, 0.0468], ["Se", 0.3604, 0.3326, 0.9867], ["Se", 0.36, 0.3314, 0.1073], ["W", 0.8608, 0.9976, 0.0468], ["Se", 0.5277, 0.6658, 0.9878], ["Se", 0.5277, 0.6651, 0.107], ["W", 0.6938, 0.1661, 0.0468], ["Se", 0.3599, 0.831, 0.9867], ["Se", 0.3603, 0.8324, 0.1076], ["W", 0.8609, 0.4986, 0.0471], ["Se", 0.5271, 0.1654, 0.9866], ["Se", 0.5268, 0.1653, 0.1072], ["W", 0.0274, 0.8315, 0.0463], ["Se", 0.6941, 0.4981, 0.9866], ["Se", 0.6939, 0.4985, 0.1071], ["W", 0.0256, 0.3308, 0.0478], ["Se", 0.6938, 0.998, 0.9872], ["Se", 0.6941, 0.0, 0.1065], ["Si", 0.8953, 0.9581, 0.8266], ["N", 0.7375, 0.8667, 0.208], ["N", 0.2606, 0.6988, 0.5698], ["O", 0.1066, 0.3149, 0.3949], ["O", 0.6127, 0.7315, 0.3692], ["Si", 0.045, 0.1547, 0.6447], ["O", 0.7086, 0.3191, 0.5391], ["O", 0.6725, 0.4479, 0.4692], ["Si", 0.8329, 0.5414, 0.7975], ["O", 0.2526, 0.0505, 0.8188], ["Si", 0.7768, 0.6642, 0.5699], ["Si", 0.714, 0.1311, 0.4293], ["O", 0.4716, 0.2887, 0.827], ["O", 0.2083, 0.6673, 0.8654], ["Si", 0.4417, 0.3533, 0.3505], ["O", 0.7172, 0.5575, 0.3773], ["N", 0.2376, 0.2674, 0.8602], ["O", 0.4024, 0.2625, 0.585], ["O", 0.1659, 0.487, 0.5283], ["O", 0.343, 0.0189, 0.2831], ["O", 0.6258, 0.3495, 0.6598], ["N", 0.2044, 0.1763, 0.4452], ["N", 0.4625, 0.5165, 0.8204], ["O", 0.7757, 0.5383, 0.5952], ["Si", 0.4973, 0.6468, 0.406], ["O", 0.2746, 0.2649, 0.3488], ["Si", 0.818, 0.8771, 0.6456], ["O", 0.0166, 0.1145, 0.8063], ["O", 0.6435, 0.5948, 0.5356], ["O", 0.4609, 0.3355, 0.4093], ["O", 0.0223, 0.0602, 0.3703], ["O", 0.172, 0.4148, 0.8244], ["O", 0.43, 0.066, 0.3745], ["O", 0.4637, 0.7412, 0.439], ["Si", 0.2477, 0.3005, 0.718], ["O", 0.6184, 0.1113, 0.6335], ["O", 0.3475, 0.4798, 0.5942], ["O", 0.0558, 0.9084, 0.7503], ["Si", 0.1214, 0.6546, 0.8188], ["O", 0.9637, 0.5195, 0.5522], ["O", 0.6001, 0.1127, 0.3016], ["Si", 0.7178, 0.5721, 0.4336], ["Si", 0.103, 0.0587, 0.4888], ["N", 0.4532, 0.204, 0.4948], ["O", 0.8496, 0.7926, 0.3556], ["Si", 0.7692, 0.8674, 0.2664], ["Si", 0.8124, 0.0334, 0.5126], ["N", 0.7914, 0.9707, 0.8637], ["Si", 0.3834, 0.8687, 0.5656], ["O", 0.1118, 0.9208, 0.3276], ["O", 0.5081, 0.8812, 0.5969], ["O", 0.2922, 0.2526, 0.7648], ["Si", 0.8166, 0.2715, 0.7666], ["O", 0.7132, 0.9541, 0.2967], ["O", 0.717, 0.9387, 0.6505], ["O", 0.6827, 0.2474, 0.4436], ["Si", 0.645, 0.0158, 0.3288], ["Si", 0.628, 0.2988, 0.4888], ["Si", 0.3586, 0.135, 0.5481], ["Si", 0.9744, 0.9277, 0.3348], ["O", 0.1678, 0.236, 0.6074], ["O", 0.494, 0.1729, 0.7121], ["Si", 0.1514, 0.1997, 0.388], ["O", 0.5595, 0.9888, 0.4377], ["O", 0.2015, 0.7591, 0.3046], ["O", 0.4945, 0.2699, 0.3184], ["Si", 0.7951, 0.1162, 0.8596], ["O", 0.5624, 0.427, 0.7452], ["O", 0.1071, 0.1748, 0.698], ["Si", 0.8183, 0.4303, 0.5776], ["Si", 0.1544, 0.6876, 0.4305], ["Si", 0.1041, 0.4556, 0.7408], ["O", 0.9298, 0.9516, 0.2813], ["O", 0.9636, 0.9988, 0.6282], ["Si", 0.3755, 0.2741, 0.4587], ["Si", 0.3285, 0.3321, 0.6153], ["Si", 0.3134, 0.4408, 0.8507], ["O", 0.7025, 0.5255, 0.8264], ["O", 0.4415, 0.6379, 0.5231], ["O", 0.9201, 0.7495, 0.5415], ["O", 0.8662, 0.6541, 0.7559], ["O", 0.055, 0.6603, 0.385], ["Si", 0.1157, 0.6014, 0.5335], ["Si", 0.0799, 0.2498, 0.84], ["O", 0.7602, 0.0566, 0.5643], ["O", 0.7422, 0.1096, 0.3745], ["O", 0.1468, 0.5942, 0.7684], ["O", 0.1764, 0.5583, 0.4336], ["Si", 0.1916, 0.8894, 0.2861], ["O", 0.1634, 0.8067, 0.8062], ["O", 0.1176, 0.8485, 0.2345], ["Si", 0.6573, 0.0029, 0.6125], ["O", 0.9946, 0.8942, 0.8419], ["O", 0.6972, 0.1413, 0.8962], ["Si", 0.1151, 0.915, 0.8051], ["Si", 0.307, 0.5706, 0.5593], ["O", 0.9476, 0.5462, 0.3025], ["O", 0.5239, 0.5056, 0.3312], ["O", 0.503, 0.8928, 0.3525], ["Si", 0.5076, 0.3248, 0.6998], ["Si", 0.9849, 0.7589, 0.4889], ["O", 0.8575, 0.6889, 0.453], ["O", 0.3542, 0.5199, 0.3923], ["Si", 0.0885, 0.6231, 0.3312], ["N", 0.373, 0.3353, 0.6747], ["O", 0.9451, 0.2151, 0.6428], ["Si", 0.5361, 0.8606, 0.4771], ["O", 0.6821, 0.8871, 0.4942], ["O", 0.7556, 0.7657, 0.6029], ["Si", 0.6869, 0.6583, 0.3393], ["Si", 0.1946, 0.4764, 0.3892], ["O", 0.2945, 0.8278, 0.4179], ["O", 0.7862, 0.3933, 0.7761], ["O", 0.3971, 0.4023, 0.4935], ["Si", 0.5132, 0.554, 0.5047], ["O", 0.3356, 0.5358, 0.8971], ["O", 0.2037, 0.0883, 0.5338], ["O", 0.8422, 0.3564, 0.6211], ["Si", 0.6285, 0.211, 0.6781], ["O", 0.9785, 0.3249, 0.7661], ["Si", 0.308, 0.2076, 0.8201], ["O", 0.4381, 0.8834, 0.5105], ["O", 0.3592, 0.9997, 0.5694], ["O", 0.5834, 0.6052, 0.448], ["Si", 0.432, 0.935, 0.3937], ["O", 0.8364, 0.8031, 0.6909], ["O", 0.818, 0.8611, 0.779], ["O", 0.1572, 0.5288, 0.3407], ["O", 0.0659, 0.9114, 0.4688], ["O", 0.9553, 0.2425, 0.8701], ["O", 0.035, 0.4536, 0.6877], ["O", 0.752, 0.1534, 0.8054], ["O", 0.9604, 0.5772, 0.8314], ["N", 0.7726, 0.2379, 0.7063], ["O", 0.8147, 0.133, 0.4698], ["O", 0.2273, 0.4293, 0.7266], ["N", 0.0942, 0.6937, 0.4863], ["Si", 0.466, 0.1187, 0.3173], ["O", 0.9603, 0.047, 0.5085], ["O", 0.7001, 0.7092, 0.2832], ["Si", 0.8935, 0.8057, 0.7447], ["Si", 0.9051, 0.3194, 0.6667], ["Si", 0.5522, 0.4401, 0.8041], ["H", 0.9474, 0.5497, 0.2679], ["H", 0.6792, 0.7793, 0.1903], ["H", 0.7496, 0.9476, 0.1892], ["H", 0.0894, 0.9049, 0.2184], ["H", 0.643, 0.1732, 0.8808], ["H", 0.5161, 0.6179, 0.8257], ["H", 0.2361, 0.6058, 0.877], ["H", 0.4289, 0.5964, 0.9056]]}, "definitions": "The barrier for holes is the channel's valence edge less the insulator's, and that for electrons is the insulator's conduction edge less the channel's. By our own rule, the glass's valence edge passes over one filled level for every 20 anions, which in oxides usually puts it 0.2 to 0.7 eV under the highest, and with nitrogen can put it further. Its conduction edge passes over up to as many empty levels that are spread over fewer than ten atoms.", "run_times": ["r²SCAN and HSE06 on the channel in our DFT code, 2 runs (3 to 12 atoms): 24 to 45 s each on 16 vCPUs (AMD EPYC, Intel Xeon).", "melt, quench and vibrations of the glass with PET-MAD, 6 runs (119 atoms): 1,652 to 2,579 s each on 4 vCPUs (AMD EPYC).", "r²SCAN relaxation of the glass in our DFT code, 6 runs (119 atoms): 101 to 241 s each on 16 vCPUs (AMD EPYC, Intel Xeon).", "levels of the glass in our DFT code, once with HSE06 and twice with dielectric-dependent PBE0, 6 runs (119 atoms): 208 to 285 s each on 16 vCPUs (AMD EPYC).", "melt and quench of the film with PET-MAD, 16 runs (151 atoms): 2,203 to 2,420 s each on 4 vCPUs (AMD EPYC).", "relaxation of the sheet on the film with PET-MAD and D3, 16 runs (187 atoms): 458 to 989 s each on 4 vCPUs (AMD EPYC).", "r²SCAN+rVV10 relaxation of the stack in our DFT code, 16 runs (187 atoms): 73 to 184 s each on 16 vCPUs (AMD EPYC, Intel Xeon)."]}